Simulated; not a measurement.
{"formula": "NH4FeBP2O8(OH)", "space_group": "P2_1/c", "property": "effective masses", "method": {"name": "r²SCAN+U without spin–orbit coupling or phonons, as the bare bands' conductivity masses, averaged over each edge's carriers at 300 K", "program": "The DFT code and BoltzTraP2 26.3.1"}, "notes": ["A carrier's mass is the harmonic mean over directions.", "The distance to the next band is the least at one k-point, among the states within 0.1 eV of the edge.", "The moments are held in their order, which a real crystal may have lost at 300 K. Another order, even of nearly the same energy, can halve or double a heavy mass.", "Values are capped at 50 mₑ. A heavier mass is only rough, and the interpolation's noise can make it far too light.", "These masses can depend strongly on the U, and with the same U two codes differed by a quarter in one of our tests. Real carriers in such a crystal may hop as small polarons, which are left out.", "Coordinates of k are in the reciprocal axes of the conventional cell.", "The remaining notes are on the crystal's structure and ground state.", "In our tests on oxides, the gap in r²SCAN with a U missed measured ones by 0.5 eV on average, and was about as often too wide as too narrow.", "r²SCAN+U can choose the wrong magnetic order, or give one to a crystal that really has none."], "caution": "Some of these results are doubtful; see the notes after them.", "values": {"electron_mass_mₑ": "over 50", "electron_masses_by_direction_mₑ": {"at 2° from a": "over 50", "along b": "over 50", "at 2° from the normal to the ab plane": "over 50"}, "electron_density_of_states_mass_mₑ": 28, "effective_density_of_conduction_states_at_300_K_per_cm3": 3.7e+21, "conduction_bottom_at": "zone-boundary point k = (0, 0, 0.5)", "distance_to_the_next_conduction_band_of_its_spin_eV": 0.01, "hole_mass_mₑ": 5.4, "hole_masses_by_direction_mₑ": {"at 6° from the normal to the ab plane": 2.2, "at 6° from a": 16, "along b": 21}, "hole_density_of_states_mass_mₑ": 6.5, "effective_density_of_valence_states_at_300_K_per_cm3": 4.1e+20, "valence_top_at": "zone-boundary point k = (0, 0.5, 0)", "distance_to_the_next_valence_band_of_its_spin_eV": 0.0}, "structure": {"cell": {"a": 9.47, "b": 8.265, "c": 9.764, "beta": 103.13}, "sites": [["N", "4e", 0.1747, 0.0932, 0.0686], ["H", "4e", 0.1088, 0.1874, 0.0266], ["H", "4e", 0.1389, 0.0463, 0.1532], ["H", "4e", 0.1738, 0.005, -0.006], ["H", "4e", 0.2776, 0.1353, 0.1068], ["H", "4e", 0.3963, 0.0836, 0.5019], ["Fe", "4e", 0.2111, 0.6563, 0.934], ["B", "4e", 0.3323, 0.0661, 0.6902], ["P", "4e", 0.0772, 0.5572, 0.2053], ["P", "4e", 0.4207, 0.7442, 0.7229], ["O", "4e", 0.0732, 0.514, 0.8047], ["O", "4e", 0.0865, 0.6623, 0.0789], ["O", "4e", 0.1165, 0.6479, 0.3461], ["O", "4e", 0.1873, 0.0867, 0.7162], ["O", "4e", 0.3123, 0.0519, 0.5357], ["O", "4e", 0.3501, 0.632, 0.8109], ["O", "4e", 0.3638, 0.7186, 0.5666], ["O", "4e", 0.407, 0.5757, 0.2642], ["O", "4e", 0.4117, 0.2146, 0.7384]], "relaxed_in": "r²SCAN+U (U = 2.5 eV on Fe)", "starting_structure": "a measured one from the Crystallography Open Database"}, "ground_state": {"method": "r²SCAN+U", "program": "dft", "energy_above_hull_meV_per_atom": 0, "magnetic_order": "antiferromagnetic"}, "notes_on_the_results": {"notes": ["The conduction band comes within 0.02 eV of its bottom at the zone-boundary point k = (0, 0.5, 0) too.", "Electrons, whose edge lies at the zone-boundary point k = (0, 0, 0.5): 420 mₑ at 2° from a, 1100 along b and 3400 at 2° from the normal to the ab plane, with a harmonic mean of 840. Their band comes within 0.02 eV of that edge at the zone-boundary point k = (0, 0.5, 0), where the gap counts as direct. Their density-of-states mass, with all bands and valleys, is 27.7 mₑ. At the edge's own wavevector, the next band of its spin lies 0.03 eV higher. Among the states within 0.1 eV of the edge, that vertical distance falls to about 0.01 eV."], "on_the_method": {"known_error": "We have no test on magnets or on bands as narrow as its electrons' and holes', whose masses depend strongly on the functional and the U, and whose real carriers often hop as small polarons."}}, "run_times": {"this_property": ["r²SCAN+U single point with band energies, 8 runs (76 atoms, 60 k-points, spin-polarised): from 96 s (bands at 42 k-points) to 4.3 min (bands at 160 k-points) on 16 vCPUs (AMD EPYC), summing to 25 min.", "BoltzTraP2, band interpolation and Boltzmann transport (76 atoms, 30 bands, 387 irreducible k-points): 14 s on 4 vCPUs (AMD EPYC).", "Together these used 6.7 vCPU-hours."]}}